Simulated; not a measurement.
{"fragment": "CH2OH", "formula": "CH3O", "face": "Co(0001)", "about": "Part of a network of reactions for the thermal atomic layer deposition of Co on itself. The slab was cut from the crystal at rev-vdW-DF2's lattice (a = 2.478, c = 4.003 Å), and is 6.0 Å thick, with its lowest 50% of atoms held. It's a magnet in rev-vdW-DF2, with up to 1.7 μB on an atom, and the learned potentials that proposed its structures take no spin. In rev-vdW-DF2's tests of this slab with Cl, CO and an adatom, a finer k-mesh than the energies' moved an energy of adsorption by up to 0.02 eV (1.2%), a wider cell (where the site was the same) by 0.01 eV (0.7%), and more held layers by 0.02 eV (0.9%), where the percentages are of those energies' mean size. r²SCAN+rVV10 makes the clean slab a stronger magnet than rev-vdW-DF2 does (1.80 μB an atom against 1.67), and can stand apart on it: counted from CH₄ and H₂, it puts a C atom 0.67 eV higher, against at most 0.13 on the pure metals without spin.", "method": "Plane-wave PAW DFT. rev-vdW-DF2 made the structures and vibrations, from starts that learned potentials proposed, and r²SCAN+rVV10, optB88-vdW and RPBE are single points on those structures. optB88-vdW is close kin to rev-vdW-DF2, so their agreement shows little, and RPBE has no dispersion, so it binds large fragments too weakly. A star marks what is adsorbed. Each fragment is alone in its cell on a clean face, where a film that grows is crowded and rough. Energies are electronic, with no zero-point energy unless they say so. The slab is Co64, with its lowest 32 atoms held, in a cell of 0.85 nm² by 22.5 Å, with a dipole correction. Its k-mesh is 2×2 shifted for structures and 3×3 shifted for energies, which are extrapolated from a Gaussian smearing of 0.2 eV. Each energy had a search for lower electronic states. rev-vdW-DF2's also tested for a magnet, and the other methods have spin only where it found one. Free molecules and solids were relaxed in rev-vdW-DF2 too, in cells and meshes of their own, and each method has one cutoff for them and the slab. Atoms count as bonded within 1.22 times the sum of their covalent radii plus 0.1 Å, and hollows of different stacking aren't told apart. Wavenumbers are with the slab held still, so by the reduced mass the stretch of a bond to one of its atoms is too low, by up to about half where that atom is much the lighter.", "search": "The learned potential PET-MAD relaxed 40 starts, which were made by docking it at random sites. It then tried 16 changes to the lowest. Another learned potential relaxed 96 more starts. DFT relaxed 4 of the proposed structures.", "known_errors": ["Against 9 binding energies of H, O and small molecules on Ru, Rh and Ir, derived from measurements, the mean absolute error was 0.33 eV (29% of the mean size) in rev-vdW-DF2, 0.49 (43%) in r²SCAN+rVV10, 0.33 (29%) in optB88-vdW and 0.29 (25%) in RPBE. In rev-vdW-DF2, all of them were too strong. RPBE's error is mostly that of NH₃ and two alkanes, which it binds too weakly or not at all. In rev-vdW-DF2, 7 differences between them of over 0.2 eV (0.61 on average) were 25% off, and 100% had the right sign. So rev-vdW-DF2 missed our pass mark (0.2 eV and 25%, with differences under 50% off and 85% right in sign). Trends between faces are barely tested. No measured case had a halogen, a precursor or a large ligand, or was on Mo or a compound.", "A random 75 early fragments were searched again, about three times as hard and from another seed. In rev-vdW-DF2 that found a state over 0.1 eV lower (3% of a mean formation energy) in 6 of them, by at most 0.8 eV. The larger ones among them had had about 50 to 65 starts on PET-MAD, where later ones have 112."], "formation_energy_eV": {"reaction": "CH4(g) + H2O(g) → CH2OH* + 1.5 H2(g)", "rev-vdW-DF2": 1.18, "r²SCAN+rVV10": 1.16, "optB88-vdW": 1.2, "RPBE": 2.09, "range": "0.93 eV, 66% of their mean size (0.04 eV without RPBE)", "signs": "agree"}, "in_rev-vdW-DF2": {"bonded": "C to 2 Co; O to 1 Co", "bonds_to_the_slab_Å": {"C1–Co(s)": [2.05, 2.15], "O4–Co(s)": [2.12]}, "own_bonds_Å": {"C1–H2": 1.1, "C1–H3": 1.13, "C1–O4": 1.47, "O4–H5": 0.98}, "bader_charge_e": -0.3, "bader_charges_e": {"C1": 0.07, "H2": 0.06, "H3": 0.03, "O4": -1.02, "H5": 0.56}, "work_function_eV": {"clean": 5.21, "with_it": 4.59}, "d_band_centre_of_the_bonded_atoms_when_clean_eV": -1.39, "moment_of_the_cell_μB": {"clean": 106.89, "with_it": 106.14}, "largest_move_of_a_slab_atom_Å": 0.08, "wavenumbers_cm-1": "116 142 234 253 372 384 515 816 1033 1153 1239 1324 2656 2930 3543", "poses_and_their_eV_above_it_on_the_structures_mesh": [["C to 2 Co; O to 1 Co", 0.0], ["C to 1 Co; O to 2 Co", 0.26]], "structure_Å": "C1 0.00 0.00 1.73; H2 0.84 -0.28 2.39; H3 -0.20 1.08 1.98; O4 -1.23 -0.70 2.13; H5 -0.99 -1.61 2.39; Co(s) 0.86 -0.84 0.08; Co(s) -0.36 1.28 0.05; Co(s) -1.66 -0.89 0.06"}, "run_times": ["a search for a fragment's poses with the learned potential PET-MAD (69 atoms): 240 s on 16 vCPUs (Intel Xeon).", "relaxations with a learned potential, and not DFT (69 atoms): 11 s on one shared H100.", "rev-vdW-DF2 relaxation of a slab, 5 runs (64 to 69 atoms): 82 to 739 s each on 16 vCPUs (AMD EPYC, Intel Xeon).", "rev-vdW-DF2 single point on a slab, with a search for lower electronic states, 3 runs (64 to 69 atoms): 138 to 483 s each on 16 vCPUs (Intel Xeon).", "r²SCAN+rVV10 single point on a slab, with a search for lower electronic states, 2 runs (64 to 69 atoms): 241 to 668 s each on 16 vCPUs (AMD EPYC, Intel Xeon).", "optB88-vdW single point on a slab, with a search for lower electronic states, 2 runs (64 to 69 atoms): 206 to 277 s each on 16 vCPUs (AMD EPYC, Intel Xeon).", "RPBE single point on a slab, with a search for lower electronic states, 2 runs (64 to 69 atoms): 124 to 237 s each on 16 vCPUs (AMD EPYC, Intel Xeon).", "rev-vdW-DF2 force constants of an adsorbate by finite differences in the DFT code (69 atoms): 1,162 s on 16 vCPUs (AMD EPYC)."]}